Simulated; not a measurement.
{"series": "A metal's adatom takes a ligand from the terrace and desorbs (the metal and its face: Re on Re(0001); the element that it takes: F; the atoms of that element that it already has: 0; its other ligands, which are O atoms: 3)", "what_changes": "the atoms of that element on the cell's terrace", "about": "These values are gathered from the members' own records, and the series may have further members that aren't given here. A pair of members is compared in the methods that have both. The methods disagree on it if two put it in opposite orders, each by more than any stated margin, and it's otherwise too close to tell if one is within that margin. Signs are counted likewise. A percentage is null where the mean size is within the margin. Agreement between methods doesn't show that they're right.", "quantities": [{"quantity": "the reaction energy of the ligand's uptake, to the lowest adsorbed product found, in eV", "methods_and_checks": ["Plane-wave PAW DFT on slabs in the DFT code, with no zero-point terms. A learned potential proposed the structures, r²SCAN+rVV10 converged them, and any other method is a single point on those. This sort of step hasn't been checked against measurements. In a related check of 14 measured bonds of H, O, Cl and I atoms to metals, r²SCAN+rVV10 overbound by a mean 12% (28% in the four with a halogen), where RPBE erred by 5%. RPBE has no dispersion term, so can put a state that dispersion binds, as it does a large adsorbed molecule, far too high. The methods' agreement is therefore also counted without it."], "members": [{"member": "1", "note": "Its own record lists a doubt. It counts from a form of the surface 0.28 eV below the prepared one.", "r²SCAN+rVV10": 0.53, "rev-vdW-DF2": 0.35, "RPBE": 0.17}, {"member": "4", "note": "Its own record lists a doubt.", "r²SCAN+rVV10": 0.44, "rev-vdW-DF2": 0.32, "RPBE": 0.2}, {"member": "9", "note": "Its own record lists a doubt. It counts from a form of the surface 0.11 eV below the prepared one.", "r²SCAN+rVV10": -0.15, "rev-vdW-DF2": 0.1}]}, {"quantity": "the desorption energy of the lowest adsorbed product found, in eV", "methods_and_checks": ["Plane-wave PAW DFT on slabs in the DFT code, with no zero-point terms. A learned potential proposed the structures, r²SCAN+rVV10 converged them, and any other method is a single point on those. This sort of step hasn't been checked against measurements. In a related check of 14 measured bonds of H, O, Cl and I atoms to metals, r²SCAN+rVV10 overbound by a mean 12% (28% in the four with a halogen), where RPBE erred by 5%. RPBE has no dispersion term, so can put a state that dispersion binds, as it does a large adsorbed molecule, far too high. The methods' agreement is therefore also counted without it."], "members": [{"member": "1", "note": "Its own record lists a doubt.", "r²SCAN+rVV10": 3.22, "rev-vdW-DF2": 2.7, "RPBE": 1.4}, {"member": "4", "note": "Its own record lists a doubt.", "r²SCAN+rVV10": 3.18, "rev-vdW-DF2": 2.66, "RPBE": 1.36}, {"member": "9", "note": "Its own record lists a doubt.", "r²SCAN+rVV10": 2.74, "rev-vdW-DF2": 2.24}]}, {"quantity": "the reaction energy, to the product in the gas, in eV", "methods_and_checks": ["Plane-wave PAW DFT on slabs in the DFT code, with no zero-point terms. A learned potential proposed the structures, r²SCAN+rVV10 converged them, and any other method is a single point on those. This sort of step hasn't been checked against measurements. In a related check of 14 measured bonds of H, O, Cl and I atoms to metals, r²SCAN+rVV10 overbound by a mean 12% (28% in the four with a halogen), where RPBE erred by 5%. RPBE has no dispersion term, so can put a state that dispersion binds, as it does a large adsorbed molecule, far too high. The methods' agreement is therefore also counted without it."], "members": [{"member": "1", "note": "Its own record lists a doubt. It counts from a form of the surface 0.28 eV below the prepared one.", "r²SCAN+rVV10": 3.76, "rev-vdW-DF2": 3.05, "RPBE": 1.57}, {"member": "4", "note": "Its own record lists a doubt.", "r²SCAN+rVV10": 3.62, "rev-vdW-DF2": 2.98, "RPBE": 1.55}, {"member": "9", "note": "Its own record lists a doubt. It counts from a form of the surface 0.11 eV below the prepared one.", "r²SCAN+rVV10": 2.59, "rev-vdW-DF2": 2.34}]}]}